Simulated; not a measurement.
{"formula": "InCrF3", "space_group": "C2/m", "property": "orbital make-up of the electronic states", "method": {"name": "r²SCAN+U+rVV10 (U = 1 eV on Cr), with Löwdin's projections of the states", "program": "our DFT code", "known_error": "In our tests on eleven compounds of Cr to Ni, VASP's U, which acts on other orbitals than our DFT code's, gave the d states 1 to 9 points more of the valence edge, in one made the lowest empty state another band's, and moved the d states' centre up by up to 0.4 eV and the anion's p down by up to 0.6 in the five where those were compared, while another choice of orbitals often changes a share by 10 to 60% of itself."}, "notes": ["Our DFT code projects the states on free atoms' orbitals, made orthogonal by Löwdin's method, and our own script averages over energy, so counts and shares are approximate.", "A shell's centre is the mean energy of the middle 80% of its filled states, over all its element's atoms, and its marks are the means around their 10% and 90% points. Its count includes its share of the bonds, so a formally empty shell has one too.", "What a shell has below the lowest energy that is counted, as in the 2s bands of N, O and F, is left out, so its count can be short.", "Energies are from the valence-band top, and states are counted down to −12 eV, or −17 for In 5s. A shell may have gaps between its marks, so its centre is a mean and needn't be a level. Weight in a distant band can pull a mark far out, and the centre too.", "The U lowers the filled states of the shell that it acts on and raises the empty ones, so these figures depend on its size.", "The shares of the highest filled and the lowest empty state are means over any states that are degenerate with them. Those within 0.3 eV can differ, since a flatter band nearby can outweigh that state.", "The rest of the states lies in shells that aren't named, such as most elements' outer s, or in no orbital, as between the atoms. Most metals' empty p shells aren't projected on, so their neighbours' counts and shares take in part of that weight.", "These states are calculated without spin–orbit coupling, which would split In 5p.", "The remaining notes are on the crystal's structure and ground state.", "In our tests on five chlorides and bromides, the gap in r²SCAN with a U was up to 1.5 eV too narrow. We have tested no fluoride, whose gap may be several eV too narrow.", "r²SCAN+U+rVV10 can choose the wrong magnetic order, or give one to a crystal that really has none."], "caution": "The crystal's structure or ground state is in some doubt; see the notes after the results.", "structure": {"cell": {"a": 15.619, "b": 3.161, "c": 7.509, "beta": 124.18}, "sites": [["In", "4i", 0.1348, 0, 0.3448], ["Cr", "4i", 0.3761, 0, 0.1806], ["F", "4i", 0.0578, 0, 0.8713], ["F", "4i", 0.2041, 0, 0.8146], ["F", "4i", 0.4264, 0, 0.5341]], "relaxed_in": "r²SCAN+U+rVV10 (U = 1 eV on Cr)", "starting_structure": "a calculated one from the Alexandria database"}, "values": {"filled_shells": {"In 5s": {"electrons_per_atom": 1.4, "centre_eV": -3.22, "lower_mark_eV": -7.5, "upper_mark_eV": -0.4}, "In 5p": {"electrons_per_atom": 0.9, "centre_eV": -4.06, "lower_mark_eV": -7.2, "upper_mark_eV": -0.8}, "Cr 3d": {"electrons_per_atom": 4.3, "centre_eV": -1.67, "lower_mark_eV": -6.4, "upper_mark_eV": -0.2}, "F 2p": {"electrons_per_atom": 5.6, "centre_eV": -6.0, "lower_mark_eV": -7.3, "upper_mark_eV": -4.5}}, "shares_within_0.3_eV_of_the_valence_band_top_percent": {"Cr 3d": 63, "In 5s": 16, "F 2p": 13, "In 5p": 3, "the rest": 4}, "shares_within_0.3_eV_of_the_conduction_band_bottom_percent": {"In 5p": 71, "F 2p": 10, "Cr 3d": 6, "In 5s": 5, "the rest": 8}, "shares_of_the_highest_filled_state_percent": {"In 5s": 74, "F 2p": 10, "In 5p": 8, "Cr 3d": 7, "the rest": 1}, "shares_of_the_lowest_empty_state_percent": {"In 5p": 76, "F 2p": 10, "Cr 3d": 7, "the rest": 6}}, "ground_state": {"method": "r²SCAN+U+rVV10", "program": "our DFT code", "energy_above_hull_meV_per_atom": 174, "magnetic_order": "antiferromagnetic"}, "notes_on_the_results": {"notes": ["The remaining notes are on the crystal's structure and ground state.", "The crystal's relaxation moved far from the starting structure.", "The electrons with a U may settle in several states, and this is the lowest that a search found in this cell."]}, "run_times": {"this_property": ["Our DFT code, r²SCAN+U+rVV10 single point with density of states (20 atoms, 8×8×8 k-mesh, 18×18×18 k-mesh for the density of states, spin-polarised): 11 min on 16 vCPUs (AMD EPYC)."]}}